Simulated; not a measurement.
{"formula": "YScGa6", "space_group": "P-6m2", "property": "Bader charges", "method": {"name": "r²SCAN, with Bader's analysis of the density", "program": "our DFT code", "known_error": "In our tests on over 100 crystals, our DFT code's and VASP's mean charges of an element differed by 0.01 e in the median, and by about 0.3 e at most, in perchlorates, where our DFT code's match a calculation with all the electrons."}, "notes": ["A Bader charge is not an oxidation state: in a salt it's usually smaller, and in an alloy it also counts how the atoms share the space.", "Our own script averages the atoms' charges, and gives any maximum of the density on a bond between two like atoms of a non-metal or metalloid to those atoms.", "Electrons between the atoms, as in an electride, count as an atom's unless the density has a maximum there."], "caution": "The crystal's structure or ground state is in some doubt; see the notes after the results.", "structure": {"cell": {"a": 6.137, "c": 4.469}, "sites": [["Y", "1a", 0, 0, 0], ["Sc", "1d", "1/3", "2/3", 0.5], ["Ga", "3j", 0.5139, 0.4861, 0], ["Ga", "3k", 0.812, 0.188, 0.5]], "relaxed_in": "r²SCAN", "starting_structure": "a calculated one from the Alexandria database"}, "values": {"mean_charges_e": {"Y": 1.54, "Sc": 1.49, "Ga": -0.5}, "mean_basin_volumes_Å3": {"Y": 15.6, "Sc": 12.3, "Ga": 19.6}}, "ground_state": {"method": "r²SCAN", "program": "our DFT code", "energy_above_hull_meV_per_atom": 44, "magnetic_order": "none"}, "notes_on_the_results": {"notes": ["The remaining notes are on the crystal's structure and ground state.", "Another structure of this formula, one from Alexandria in space group P4/mmm, lies 12 meV per atom below the crystal."]}, "run_times": {"this_property": ["Our DFT code, r²SCAN single point with Bader charges (8 atoms, 704 k-points): 38 s on 4 vCPUs (Intel Xeon)."]}}